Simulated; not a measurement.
{"title": "Diffusion of Re through OsAl, by Al vacancies", "series": ["Guests in OsAl, on the Al site", "Re in intermetallic compounds, on a host atom's site"], "method": "Plane-wave PAW DFT in our DFT code, in a neutral periodic cell of the ideal crystal, of fixed size, at 0 K, with no zero-point energy or spin–orbit coupling. The learned potentials PET-MAD-S 1.6 and PET-OMat-S 1.0 proposed starting structures, and give none of the values. r²SCAN relaxed them with quicker settings: a 2×2×2 k-mesh, a smearing of 0.2 eV, coarser grids, larger cores for a host's late metals, and plane waves that fade out around 390 eV. r²SCAN's energies are single points at those structures, on a 5×5×5 mesh (interpolated from a coarser one) with that cutoff at 570 eV and a search for lower electronic and magnetic states, and are extrapolated from a smearing of 0.1 eV to none. PBEsol, RPBE and optB86b-vdW gave single points on the coarse mesh, with spin only where r²SCAN has moments and with those structures stretched to each one's own lattice, and take r²SCAN's correction for the mesh.", "search": "As the barrier was high, each potential led a search of its own. In the one that is kept, the potential found 20 forms and tried 109 paths between them. Over both, r²SCAN made 41 relaxations, screened the saddles that could matter by single points, and made 14 climbing-image elastic bands, from bent starts. No saddle's vibrations were calculated. The search allows one vacancy, within 5.4 Å of the guest, and at most one host atom on a wrong site, so it leaves out clusters of vacancies. This is diffusion through the perfect lattice, while in a real film grain boundaries are often much faster.", "definitions": "The migration barrier is the highest saddle of the lowest path found on which the guest can travel without end, over the defect's lowest form. The pair has to travel as a whole, so the vacancy must also get round the guest, or leave it and come back. A binding energy is positive where the two attract. The activation energies are the highest saddle over the lone guest on its site, with and without the cost of making the vacancy, and hold at low temperature while few guests are paired. But where a vacancy costs less than the binding energy, most guests on these sites are paired in equilibrium, so the one with equilibrium vacancies counts from the pair, and equals the migration barrier. Clusters aren't allowed for. A guest that prefers another sort of site has to pay that difference too. A removed host atom goes to a reservoir at either of two limits. Each is where the host meets that pure element (hexagonal close-packed Os; face-centred cubic Al) or, if that comes first, where the other element's vacancies cost nothing. Each method has its own limits, which are named as in r²SCAN. These are outer bounds, which ignore antisites, the host's other compounds and any that the guest would form. A relaxation volume is by how much the defect would swell a free crystal, and directions are on the conventional cell's three axes.", "known_errors": "Against measurements, the main method's activation energies with equilibrium vacancies, taken at a pure element's chemical potential or midway between the two and not at these records' narrower limits, were 51% off on average (2.25 eV, and at worst 101% too high, for Mo in MoSi₂) for 10 cases in TiC, ZrC, NbC, NiAl, MoSi₂, TiSi₂, CoSi₂ and TiN, and 9 were too high. That misses our mark for the values. The other functionals erred alike. The cell's size and the search's limits explain a part. The rest, which wasn't tested, is probably that real samples are off stoichiometry, and diffuse by clusters of defects or along boundaries. So diffusion in a real film may be many decades faster. The barrier wasn't checked apart from the other terms. In tests, a final mesh 1.6 times as dense moved 9 barriers by 0.01 eV on average (0.4% of their size, and 0.03 eV at most), and 21 vacancies' formation energies by 0.03 eV on average (1.4% of their size, and 0.13 eV at most). Cells of twice the size moved 14 barriers by 0.09 eV on average (3.0% of their size, and 0.39 eV at most), and 12 vacancies' formation energies by 0.07 eV on average (2.3% of their size, and 0.29 eV at most). VASP in our DFT code's place moved 7 barriers by 0.01 eV on average (0.3% of their size, and 0.02 eV at most), and 4 vacancies' formation energies by 0.01 eV on average (0.3% of their size, and 0.02 eV at most). The search can miss a lower path or form. Of 53 routes that a test searched again, twice as hard and with other potentials, 4 ended with a saddle or a resting form over 0.1 eV lower, and 2 with one that much higher, by up to 23% of the barrier. Binding energies are less sure in proportion. The denser mesh moved 7 of them by 0.03 eV on average (9% of their size, and 0.06 eV at most), and the larger cells moved 10 by 0.04 eV (10%, and 0.14 eV at most).", "host": {"name": "OsAl", "structure": "CsCl type", "space_group": "Pm-3m (221)", "r²SCAN lattice constants, Å": [2.998, 2.998, 2.998], "r²SCAN bulk modulus, GPa": 253, "supercell": "108 sites, at least 12.72 Å from their images", "formation energy, eV per atom": {"r²SCAN": -0.44, "PBEsol": -0.35, "RPBE": -0.36, "optB86b-vdW": -0.37}, "r²SCAN mean Bader charges, e": {"Os": -2.29, "Al": 2.29}, "r²SCAN chemical potentials, in eV from the pure elements'": {"Os-rich": {"Os": 0.0, "Al": -0.89}, "Al-rich": {"Os": -0.89, "Al": 0.0}}}, "values": {"migration barrier, eV": {"r²SCAN": 5.63, "PBEsol": 5.4, "RPBE": 5.02, "optB86b-vdW": 5.11}, "vacancy's formation energy, eV": {"against pure Al": {"r²SCAN": 3.09, "PBEsol": 3.01, "RPBE": 2.78, "optB86b-vdW": 2.98}, "Os-rich": {"r²SCAN": 2.2, "PBEsol": 2.31, "RPBE": 2.06, "optB86b-vdW": 2.25}, "Al-rich": {"r²SCAN": 3.09, "PBEsol": 3.01, "RPBE": 2.78, "optB86b-vdW": 2.98}}, "activation energy with equilibrium vacancies, eV": {"Os-rich": {"r²SCAN": 7.58, "PBEsol": 7.3, "RPBE": 6.71, "optB86b-vdW": 6.94}, "Al-rich": {"r²SCAN": 8.46, "PBEsol": 8.0, "RPBE": 7.44, "optB86b-vdW": 7.68}}, "the lone vacancy": "It rebuilds itself, which gains 1.41 eV in r²SCAN with the quicker settings. Empty or shared site: Os. An atom of Os stands on a site of Al.", "binding energy of the lowest pair, eV": {"r²SCAN": 0.25, "PBEsol": 0.41, "RPBE": 0.36, "optB86b-vdW": 0.42}, "activation energy at a fixed concentration of vacancies, eV": {"r²SCAN": 5.38, "PBEsol": 4.99, "RPBE": 4.66, "optB86b-vdW": 4.69}, "the path's highest hop that moves the guest": {"in which": "an atom of Al moves 3.11 Å and the guest moves 2.34 Å", "its top over the lowest pair, eV": {"r²SCAN": 5.63, "PBEsol": 5.4, "RPBE": 5.02, "optB86b-vdW": 5.11}}, "directions": "That barrier is for travel in all three dimensions.", "agreement": "r²SCAN, PBEsol, RPBE and optB86b-vdW put the migration barrier from 5.02 to 5.63 eV, a spread of 11% of r²SCAN's value."}, "rates": {"about": "Each is log₁₀ of a rate in s⁻¹, as ν exp(−E/kT) with that functional's energy. ν is 4.5 THz, the frequency in a sine-shaped well of the limiting hop's r²SCAN height, length and mass. That leaves out the entropy and the number of equivalent hops, which can add two or more decades, and an error of 0.1 eV is 0.75 decades at 400 °C.", "one pair's passages over the highest saddle": {"100 °C": {"r²SCAN": -63.3, "PBEsol": -60.3, "RPBE": -55.1, "optB86b-vdW": -56.4}, "400 °C": {"r²SCAN": -29.5, "PBEsol": -27.8, "RPBE": -24.9, "optB86b-vdW": -25.6}, "800 °C": {"r²SCAN": -13.8, "PBEsol": -12.7, "RPBE": -10.9, "optB86b-vdW": -11.4}}}, "the lowest form, in r²SCAN": {"form": "The guest is on a site of Al, 0.21 Å from its centre. Empty or shared site: Os (2.4 Å from the guest). An atom of Os (2.7 Å from the guest) stands on a site of Al.", "guest's nearest atoms' distances, Å": {"Os": [2.52, 2.58, 2.59, 2.64, 2.66, 2.67, 2.69, 2.7], "Al": [2.9, 2.91, 3.14, 3.15, 3.15]}, "guest's Bader charge, e": 0.42, "guest's Bader volume, Å³": 15.0, "guest's moment, μB": 0.0, "relaxation volume, Å³": 0.2, "atoms around the guest (x y z from it, Å)": "Os 1.37 1.60 -1.38; Os 1.42 -1.37 1.67; Os -1.67 -1.37 -1.42; Os -1.60 -1.37 1.60; Os 1.39 1.60 1.61; Os -1.62 1.60 -1.39; Os 0.05 -2.69 -0.05; Os -1.56 1.56 1.55; Al -0.10 0.10 -2.90; Al 2.90 0.11 0.10; Al -0.12 0.14 3.14; Al -0.11 3.14 0.10; Al -3.15 0.14 0.11"}, "the highest saddle, in r²SCAN": {"on a hop in which": "an atom of Al moves 3.11 Å and the guest moves 2.34 Å", "guest's nearest atoms' distances, Å": {"Al": [2.42, 2.52, 2.62, 2.65, 2.72, 2.72], "Os": [2.5, 2.56, 2.66, 2.88, 3.14]}, "guest's Bader charge, e": -1.1, "guest's Bader volume, Å³": 19.8, "guest's moment, μB": 0.0, "relaxation volume, Å³": 5.8, "atoms around the guest (x y z from it, Å)": "Al -1.81 1.61 0.15; Os -1.69 -1.08 1.50; Al 1.37 -1.56 -1.43; Os -0.31 0.19 -2.53; Al 1.36 1.78 -1.35; Al 1.30 -1.46 1.79; Os 2.65 0.09 0.20; Al 1.29 1.68 1.70; Al -1.83 -1.50 -1.34; Os -0.25 -2.86 0.19; Os -0.30 0.20 3.12; Os -0.12 3.26 0.18"}, "path": {"about": "Energies here are r²SCAN's with the quicker settings, over form A, which is the lowest with the final ones. These hops can be repeated without end, and each round advances the guest by 3.0 Å along [0 0 1] on average.", "forms": {"A": {"energy, eV": 0.0, "form": "The guest is on a site of Al, 0.21 Å from its centre. Empty or shared site: Os (2.4 Å from the guest). An atom of Os (2.7 Å from the guest) stands on a site of Al."}, "B": {"energy, eV": 1.34, "form": "The guest is on a site of Al, 0.14 Å from its centre. Empty site: Al (2.9 Å from the guest)."}, "C": {"energy, eV": 1.66, "form": "The guest is on a site of Al, 0.13 Å from its centre. Empty site: Al (4.1 Å from the guest)."}, "D": {"energy, eV": 0.27, "form": "The guest is on a site of Al, 0.12 Å from its centre. Empty or shared site: Os (2.5 Å from the guest). An atom of Os (4.0 Å from the guest) stands on a site of Al."}, "E": {"energy, eV": 2.7, "form": "The guest is on a site of Os, 0.25 Å from its centre. Empty or shared site: Al (2.5 Å from the guest). An atom of Os (2.5 Å from the guest) stands on a site of Al."}}, "hops": [{"from": "A", "to": "B", "in which": "an atom of Os moves 2.27 Å", "top, eV": 2.7}, {"from": "B", "to": "C", "in which": "an atom of Al moves 3.05 Å", "top, eV": 4.22}, {"from": "C", "to": "D", "in which": "an atom of Os moves 2.28 Å", "top, eV": 2.36}, {"from": "D", "to": "E", "in which": "an atom of Al moves 3.11 Å and the guest moves 2.34 Å", "top, eV": 5.72}, {"from": "E", "to": "D", "in which": "an atom of Al moves 3.11 Å and the guest moves 2.34 Å", "top, eV": 5.72}, {"from": "D", "to": "C", "in which": "an atom of Os moves 2.28 Å", "top, eV": 2.36}, {"from": "C", "to": "B", "in which": "an atom of Al moves 3.05 Å", "top, eV": 4.22}, {"from": "B", "to": "A", "in which": "an atom of Os moves 2.27 Å", "top, eV": 2.7}]}, "run_times": ["r²SCAN relaxation of the perfect supercell, in our DFT code (108 atoms): 31 s on 16 vCPUs (AMD EPYC).", "r²SCAN single points at the full cutoff, on the fine mesh with a search for lower electronic states, and on the coarse mesh, in our DFT code, 6 runs (107 to 108 atoms): 37 to 55 s each on one H100.", "single points in PBEsol, RPBE, optB86b-vdW, in our DFT code, 4 runs (107 to 108 atoms): 10 to 19 s each on one H100.", "relaxations of a reference crystal or molecule in each functional, in our DFT code, 8 runs (1 to 2 atoms): 6 to 21 s each on 8 vCPUs (AMD EPYC).", "a search for forms and paths with the learned potential PET-MAD-S 1.6, which only proposes structures (107 atoms): 1,550 s on 8 vCPUs (Intel Xeon).", "a stretch of the search for the lowest path, which is many r²SCAN relaxations and elastic bands, in our DFT code, 2 runs (107 atoms): 229 to 283 s each on one H100.", "a search for forms and paths with the learned potential PET-OMat-S 1.0, which only proposes structures (107 atoms): 1,594 s on 8 vCPUs (AMD EPYC).", "a search for single sites' forms with the learned potential PET-MAD-S 1.6, which only proposes structures, 2 runs (107 to 108 atoms): 52 to 162 s each on 4 vCPUs (Intel Xeon).", "r²SCAN relaxations of one site, in our DFT code, 2 runs (107 to 108 atoms): 82 to 119 s each on 8 vCPUs (AMD EPYC, AMD EPYC 9755)."]}